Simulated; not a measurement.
{"formula": "SiO2", "space_group": "P3_221", "property": "point defect", "of": {"defect": "interstitial Au"}, "method": {"name": "DD-RSH-CAM supercell at one k-point, with the atoms relaxed from where r²SCAN left them after a search in PBEsol, and corrected for its size, with r²SCAN's changes of energy in a larger supercell of 162 atoms", "program": "VASP 6.6.1, with our DFT code for the band gap and the permittivities, and pydefect 0.10.1 for the correction", "known_error": "Only four levels of V to Ni in semiconductors were checked, which were 0.5 eV from measured ones on average and up to 1.2; those tests had no larger supercell, no relaxation in the hybrid and no 4d or 5d guest. This method failed a later check on impurities of many sorts, though it would have passed without the cases in Ge. It missed 6 of 24 measured levels, and we allowed at most a fifth. With each missed one put at a band edge, it was off by 19% of the gap on average, and a guess of mid-gap by 28%. That leaves out 82 more, which it hadn't settled or hadn't been run for. Of the 17 in hosts other than Ge it missed 3, and was off by 14%, against that guess's 25%."}, "notes": ["Charges from +3 to −1 were calculated, in a supercell of 72 atoms whose images lie 9.8 Å apart. There, at one mean-value k-point, away from Γ, VASP relaxed 20 defect structures with PBEsol, and then, with r²SCAN, the best at each charge that the defect held. A relaxation stops, often at its first step in the second functional, once it is predicted to gain under 4 meV more in the first or 8 meV in the second, and that gain is counted. One that runs out of steps may have up to 50 meV left. The size correction (after Kumagai and Oba) uses a static permittivity of 4.4 to 4.6 by axis.", "Each charge's spin was chosen at a k-point that splits degenerate levels, and in PBEsol unless another came close there, so a higher one may be the true one. Only its likeliest places were calculated, so a lower one may have been missed. Only the nearest neighbours are listed, so longer bonds may be left out.", "Spin–orbit coupling is left out, though it is strong in the 5d shell of Au, so any level or spin that involves that shell is less sure.", "The remaining notes are on the crystal's structure and ground state.", "The gap in r²SCAN is typically 20 to 30% too narrow, by our tests."], "caution": "Some of these results are doubtful; see the notes after them.", "values": {"host_band_gap_eV": 10.94, "stable_charges": [3, 2, 1, -1], "further_charges_may_be_stable": true, "transition_levels": [{"charges": "+3/+2", "above_valence_band_eV": 0.29, "below_conduction_band_eV": 10.65}, {"charges": "+2/+1", "above_valence_band_eV": 2.49, "below_conduction_band_eV": 8.46}, {"charges": "+1/-1", "above_valence_band_eV": 7.4, "below_conduction_band_eV": 3.54}]}, "structure": {"cell": {"a": 4.923, "c": 5.418}, "sites": [["Si", "3a", 0.4693, 0, "2/3"], ["O", "6c", 0.1448, 0.7315, 0.5483]], "relaxed_in": "r²SCAN", "starting_structure": "a measured one from the Crystallography Open Database"}, "ground_state": {"method": "r²SCAN", "program": "our DFT code", "energy_above_hull_meV_per_atom": 0, "magnetic_order": "none"}, "notes_on_the_results": {"notes": ["VASP then relaxed the perfect cell and five of the defect's structures in DD-RSH-CAM, on the same lattice. The perfect cell's atoms moved by up to 0.12 Å, which gained 1.12 eV, and the defect's structures were given the same moves beforehand. The valence-band top is the perfect cell's highest level, moved by r²SCAN's step from its k-point to the true top. The gap of 10.94 eV is DD-RSH-CAM's by our DFT code on r²SCAN's structure, plus the 0.09 eV by which relaxing widened it at the cell's k-point. DD-RSH-CAM's share of exact exchange falls from 100% at short range to 42% at long range, which is the inverse of the crystal's electronic permittivity, and is half way between at 0.3 Å.", "With r²SCAN, VASP also relaxed the states that are stable or nearly so in a larger supercell, of 162 atoms whose images lie 13.8 Å apart, and corrected them likewise. That changed their energies by +0.05 eV at +2, 0.00 eV at +1, +0.13 eV at 0 and +0.40 eV at −1. DD-RSH-CAM wasn't run in that cell, and its energies at those charges are given the same changes. A still larger cell might move a level by up to as much again, either way.", "As the Fermi level rises through the gap, the defect's charge goes from +3 to +2, then +1, then −1. (+3/+2) lies 0.29 eV above the valence-band top and 10.65 eV below the conduction-band bottom. (+2/+1) lies 2.49 eV above the valence-band top and 8.46 eV below the conduction-band bottom. (+1/−1) lies 7.40 eV above the valence-band top and 3.54 eV below the conduction-band bottom. It takes more than one electron at once, but there the charge 0 lies 0.06 eV higher, so near that a negative U isn't shown.", "Counting from the valence-band top, the study from r²SCAN's energies, in HSE06's gap of 7.8 eV, has (+2/+1) at 0.79 eV; (+1/−1) at 4.93 eV. That puts (+2/+1) 6.99 eV and (+1/−1) 2.85 eV below HSE06's conduction-band bottom.", "At a charge of +3, it has 4 O at 1.92 to 2.12 Å. At a charge of +2, with one unpaired electron and 69% of the atoms' spin on one Au, it has 4 O at 2.03 to 2.47 Å. At a charge of +1, it has 2 O at 2.13 Å. At a charge of −1, it has 1 Si at 2.31 Å and 4 O at 2.47 to 2.80 Å, and 2 O atoms have moved 0.9 to 1.0 Å away from it.", "The defect's own relaxation in DD-RSH-CAM gained 0.52 eV at +3, 0.14 eV at +2, 0.14 eV at +1, 0.19 eV at 0 and 0.27 eV at −1.", "The following capture's numbers are only for information, and aren't settled, since one of its two states isn't counted as stable. At a charge of −1 the defect can capture a hole from the valence-band top, which frees 7.34 eV. The atoms then move, by 3.0 amu^½ Å in mass-weighted distance, and give 1.33 eV to phonons, so the emission peaks at 6.01 eV. Of that relaxation, 0.38 eV is the correction for the cell's size, mostly for the ions' polarisation beyond it. The motion and its forces are only those within the cell. By the forces that set off that motion, the phonons' mean energy is 77 meV, and so the Huang–Rhys factor is 17. That makes the band 0.75 eV wide at half its height in the cold, and 0.79 eV at 300 K. The two states' parabolas cross 6.8 eV up, which is the classical barrier to capture without light. Any error in DD-RSH-CAM's gap passes into these energies. This capture is at the level (0/−1), 7.34 eV above the valence-band top and 3.60 eV below the conduction-band bottom. That isn't among the levels above, since the state at a charge of 0 misses being stable by 0.06 eV where it comes nearest. In that state, with one unpaired electron and 54% of the atoms' spin on one Au, it has 5 O at 2.41 to 2.90 Å and 1 Si at 2.52 Å, and 2 O atoms have moved 0.7 Å away from it.", "Where Au has a partly filled d or f shell, its levels are less sure, since its starting structures and spins come from semilocal functionals, and a hybrid too can misplace such a shell. That near the valence-band top, and at so high a charge, (+3/+2) may not lie in the gap at all, given the error of the correction for the cell's size.", "In the study in r²SCAN, the last hole at a charge of +3 and +2 is bound hardly more deeply, if at all, than one that traps itself in the perfect crystal, which gains 0.68 eV with its self-interaction avoided. So it may belong or pass to the host, and those charges may not be stable. In our tests on nine oxides of Zn, Cd or main-group metals, DD-RSH-CAM's gap was always wider than the measured one, by 0.7 eV on average. So this gap may be too wide, and levels may lie nearer one edge or both than is given.", "The functionals r²SCAN, HSE06 and DD-RSH-CAM agree that this defect can turn positive (a donor level) or negative (an acceptor level), but not on its charges: in r²SCAN and HSE06 it is stable at a charge of +2, +1 and −1; in DD-RSH-CAM at +3, +2, +1 and −1. A level counts here however deep it is, and needn't dope the crystal. Further charges may be stable in each. Of the levels that can be compared, (+2/+1) differs most: r²SCAN, HSE06 and DD-RSH-CAM put it 10%, 9% and 23% of the way up their gaps, and differ by 14% of the gap. These results aren't independent: each hybrid starts from r²SCAN's structures and spins and tries no other charge, and r²SCAN takes HSE06's band edges.", "Across a series of dopants between the atoms in this crystal, r²SCAN and HSE06 agree on the trend of the levels that both give as values. Among 7 dopants, 26 pairs of those levels have the same charges and lie at least 5% of the gap apart in some functional, and both put 26 of these pairs in the same order. That leaves out any level that one of them doesn't settle, on which they may agree less. On whether a dopant can turn positive, negative, both or neither anywhere in the gap, they agree for 8 of the 8 whose stable charges both give. DD-RSH-CAM has too few of those levels to be compared."]}, "run_times": {"this_property": ["Our DFT code, r²SCAN DFPT permittivity and Born charges with their ground state (9 atoms, 5×5×5 k-mesh, further k-points of its own for the field's response): 7 s on 4 vCPUs (AMD EPYC 9R45).", "Our DFT code, RPA@r²SCAN dielectric matrix at one q-point with its ground state (9 atoms, 9 k-points, 1,021 empty bands, 150 eV screening cutoff): 10 s on 16 vCPUs (AMD EPYC).", "Our DFT code, DD-RSH-CAM single point (9 atoms, 4×4×4 k-mesh): 12 s on 16 vCPUs (AMD EPYC).", "Our DFT code, DD-RSH-CAM's screened stand-in single point with band energies (9 atoms, 4×4×4 k-mesh, bands at 3 k-points): 17 s on 16 vCPUs (AMD EPYC).", "Our DFT code, r²SCAN single point (9 atoms, 5×5×5 k-mesh): 3 s on 4 vCPUs (AMD EPYC).", "Our DFT code, HSE06 single point with band energies (9 atoms, 4×4×4 k-mesh, bands at 3 k-points): 11 s on 16 vCPUs (AMD EPYC).", "Our DFT code, r²SCAN single point with band energies (9 atoms, 180 k-points, bands at 4 k-points): 4 s on 4 vCPUs (AMD EPYC).", "Our DFT code, r²SCAN DFPT Γ-point phonons, permittivity and Born charges with their ground state (9 atoms, 5×5×5 k-mesh, further k-points of its own for the field's response): 11 s on 16 vCPUs (AMD EPYC).", "pydefect, finite-size charge corrections, 29 runs: 2 to 3 s each on 4 vCPUs, summing to 64 s.", "Its runs, timed or not, include those on the perfect crystal, and the semilocal search for the defect's structures."]}}